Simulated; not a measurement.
{"formula": "Ca3La2UP6", "space_group": "C2/m", "property": "band gap", "method": {"name": "HSE06, without phonons or spin–orbit coupling, but for the values that name the coupling", "program": "dft", "known_error": "In our three tests on gaps that end in an empty f level, HSE06 without spin–orbit coupling lay 0 to 1.1 eV above the measured optical gap."}, "notes": ["The change that spin–orbit coupling makes to the gap is from HSE06 made self-consistent with it.", "Coordinates of k are in the reciprocal axes of the conventional cell."], "structure": {"cell": {"a": 7.234, "b": 12.512, "c": 7.079, "beta": 110.09}, "sites": [["Ca", "2a", 0, 0, 0], ["Ca", "4g", 0, 0.3302, 0], ["La", "4h", 0, 0.1664, 0.5], ["U", "2d", 0, 0.5, 0.5], ["P", "4i", 0.2739, 0, 0.7311], ["P", "8j", 0.2321, 0.3466, 0.7368]], "relaxed_in": "r²SCAN+rVV10", "starting_structure": "a calculated one from the Alexandria database"}, "values": {"band_gap_eV": 1.21, "gap_type": "indirect, but nearly direct", "valence_top_at": "zone-boundary point k = (0, 1, 0.5)", "conduction_bottom_at": "zone-boundary point k = (0, 1, 0)", "least_direct_gap_eV": 1.24, "least_direct_gap_at": "zone-boundary point k = (0, 1, 0.5)", "band_gap_with_spin_orbit_eV": 1.17, "gap_type_with_spin_orbit": "direct, or nearly so", "least_direct_gap_with_spin_orbit_eV": 1.17}, "ground_state": {"method": "r²SCAN+rVV10", "program": "dft", "energy_above_hull_meV_per_atom": 51, "band_gap_eV": 0.71, "band_gap_with_spin_orbit_eV": 0.64, "magnetic_order": "none"}, "notes_on_the_results": {"notes": ["The coupling changes the ground state's gap by at most a third, and on average narrows its direct gaps by under a third of the least one, so the bands are taken not to be inverted by it."]}, "run_times": {"this_property": ["HSE06 single point with band energies, 3 runs (12 atoms): from 87 s (36 k-points, bands at 4 k-points) to 3.2 min (18 k-points, bands at 5 k-points) on 16 vCPUs, summing to 7.5 min.", "HSE06+SOC single point with band energies (12 atoms, 36 k-points, bands at 2 k-points): 12 min on 16 vCPUs (AMD EPYC).", "Together these used 5.2 vCPU-hours."]}}